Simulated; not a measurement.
{"formula": "In4SnGeSe8", "space_group": "R3m", "property": "band gap", "method": {"name": "HSE06, without phonons or spin–orbit coupling, but for the values that name the coupling", "program": "dft", "known_error": "In our tests HSE06 closed several narrow gaps, of up to 0.3 eV, and an optical one of 0.75 eV. A zero can also be false where the real crystal has a lower symmetry."}, "notes": ["The calculation keeps the crystal's symmetry, so it could miss a gap that needs orbitals or charges to order, or atoms to pair."], "structure": {"cell": {"a": 8.136, "c": 20.122}, "sites": [["In", "3a", 0, 0, 0], ["In", "9b", 0.1637, 0.8363, 0.4553], ["Sn", "3a", 0, 0, 0.6165], ["Ge", "3a", 0, 0, 0.2423], ["Se", "3a", 0, 0, 0.3819], ["Se", "3a", 0, 0, 0.8636], ["Se", "9b", 0.1572, 0.8428, 0.7099], ["Se", "9b", 0.1679, 0.8321, 0.1963]], "relaxed_in": "r²SCAN+rVV10", "starting_structure": "a calculated one from the Alexandria database"}, "values": {"band_gap_eV": 0.0, "band_gap_with_spin_orbit_eV": 0.0}, "ground_state": {"method": "r²SCAN+rVV10", "program": "dft", "energy_above_hull_meV_per_atom": 100, "band_gap_eV": 0.0, "band_gap_with_spin_orbit_eV": 0.0, "magnetic_order": "none"}, "notes_on_the_results": {"notes": ["When HSE06 is made self-consistent with spin–orbit coupling, there is still no gap."]}, "run_times": {"this_property": ["HSE06 single point with band energies (14 atoms, 50 k-points, bands at 4 k-points): 82 s on 16 vCPUs (AMD EPYC).", "r²SCAN+SOC single point with band energies (14 atoms, 4×4×4 k-mesh, with a search for the band edges over many further k-points): 48 s on 16 vCPUs (AMD EPYC).", "HSE06+SOC single point with band energies (14 atoms, 50 k-points, bands at 1 k-point): 8.2 min on 16 vCPUs (AMD EPYC).", "r²SCAN single point, 2 runs (14 atoms): 13 s (3×3×3 k-mesh) and 38 s (6×6×6 k-mesh) on 4 vCPUs (AMD EPYC).", "r²SCAN single point with band energies (14 atoms, 5×5×5 k-mesh, bands at 65 k-points): 22 s on 16 vCPUs (AMD EPYC).", "Together these used 2.9 vCPU-hours."]}}